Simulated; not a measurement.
{"formula": "Cu2HgIn2S5", "space_group": "Cm", "property": "lattice thermal conductivity", "of": {"temperature_K": 600}, "method": {"name": "the phonons' Boltzmann equation with three-phonon, four-phonon and isotope scattering but none by electrons, and wave-like tunnelling between branches, on forces from r²SCAN", "program": "The DFT code, phono3py 4.13 and FourPhonon 1.3, with our own scripts for the force constants", "known_error": "In our tests near 300 K, some in PBEsol, crystals that were too anharmonic for this method or had imaginary modes came out at 0.3 to 4 times the measured value."}, "notes": ["The crystal is taken as perfectly ordered, and any mixing of its elements on one kind of site, as in a solid solution, would usually lower the conductivity, and greatly if their masses differ widely.", "In r²SCAN the crystal has no gap, or one of under 0.1 eV. Heat that electrons carry, which is most of a good metal's, is left out, and so is their scattering of phonons. In our test, InAs, InSb and black phosphorus, whose calculated gaps are under 0.1 eV, came within 13% of their measured conductivities. Cu, TiC and θ-TaN came within 15% of the lattice's part in published calculations that have that scattering, but W was 4 times as high. Al was about 2 to 3.5 times as high as published even without it. TiN, HfN, TaC and NbC, which were checked for their high values, were 4 to 9 times as high as published lattice parts.", "An element's sites are numbered in the order in which the structure lists them.", "The supercells' electrons are smeared by 0.2 eV, which weakens any anomaly that comes from the Fermi surface.", "Wavevectors q are in the reciprocal axes of the conventional cell.", "The values leave out spin–orbit coupling.", "The remaining notes are on the crystal's structure and ground state.", "r²SCAN puts Cu's and Ag's filled d levels too high, so such a compound's gap is typically 0.6 to 1.1 eV too narrow, and can close."], "caution": "Some of these results are doubtful; see the notes after them.", "values": {"conductivity_W_per_m_K": null}, "structure": {"cell": {"a": 20.693, "b": 3.966, "c": 5.594, "beta": 105.4}, "sites": [["Cu", "2a", 0, 0, 0], ["Cu", "2a", 0.1904, 0, 0.1943], ["Hg", "2a", 0.4031, 0, 0.4162], ["In", "2a", 0.5949, 0, 0.6054], ["In", "2a", 0.7924, 0, 0.8068], ["S", "2a", 0.0946, 0, 0.3321], ["S", "2a", 0.2857, 0, 0.526], ["S", "2a", 0.4997, 0, 0.7936], ["S", "2a", 0.6939, 0, 0.9818], ["S", "2a", 0.9012, 0, 0.1216]], "relaxed_in": "r²SCAN", "starting_structure": "a calculated one, made by putting other elements into a structure from the Materials Project or the Crystallography Open Database and relaxing it with the learned potential PET-OMat"}, "ground_state": {"method": "r²SCAN", "program": "dft", "energy_above_hull_meV_per_atom": 13, "magnetic_order": "none"}, "notes_on_the_results": {"notes": ["The conductivity isn't settled, since in displacements as large as thermal motion's at 600 K the cubic forces are 33.2% of the harmonic ones, and we trust force constants of the lattice at rest only up to 30%. The fitted force constants give no imaginary phonon.", "Its phonons' widths are on average 8.9% of their frequencies, where we trust this perturbation theory only up to 8%. Without four-phonon scattering, whose calculated rates are unsure once they are so high, the mean width would be 4.9%. The solution itself came to 0.75 W/(m K), as a mean over directions. That and the figures below may be far off, and count as no values. In our tests, crystals that were too anharmonic mostly came out at 0.4 to 0.9 times their measured conductivities, but CuI at 4 times. The force constants were fitted to the forces in 142 randomly displaced supercells, without the long-range forces of Born charges, which need a gap.", "By direction, the solution came to 0.61 W/(m K) along a, 1.01 along b and 0.64 along c, and its principal values are 0.59, 0.65 and 1.01. The lowest lies 23° from the normal to b and c.", "The heat capacity is 1.83 MJ/(m³ K). In displacements as large as classical thermal motion's, the cubic forces are 33% of the harmonic ones. The strongest bonds set that figure, which says little of a loosely held atom. Over all the modes, most of which carry little heat, the phonons' widths are on average 8.9% of their frequencies, and would be 4.9% without four-phonon scattering. Four-phonon collisions make 42% of the scattering of those that carry the heat.", "Half of the heat is carried by phonons below 39 cm⁻¹, and nine tenths below 98, in a spectrum that reaches 337 and whose widest gap runs from 146 to 199. Half is carried by free paths of over 5.7 nm, in modes that hold 1.1% of the heat capacity. Half is carried by phonons that are faster than 1.7 km/s, and half by those that live longer than 3.6 ps. These medians follow whichever modes still carry the heat, so more scattering can raise them.", "By frequency, in steps of 20 cm⁻¹ from zero, the shares of the heat are 30, 22, 14, 15, 10 and 4%, with 5% above 120. By branch, counted from the lowest at each wavevector, the first 6 carry 19, 23, 6, 10, 6 and 5%, and the other 24 together 31%.", "These are the 8 modes with the largest shares of the heat on this mesh of 990 wavevectors, each with its number of equivalent wavevectors, its frequency, speed and lifetime, and their joint share: branch 1 at q = (0, 0, 1/11), ×2, 12 cm⁻¹, 2.4 km/s, 59 ps, 4.2%; branch 2 at q = (1/3, 0, 0), ×2, 14 cm⁻¹, 2.4 km/s, 49 ps, 3.4%; branch 2 at q = (0, 1/15, 1/11), ×4, 17 cm⁻¹, 2.2 km/s, 24 ps, 2.5%; branch 2 at q = (0, 1/15, 0), ×2, 13 cm⁻¹, 2.3 km/s, 33 ps, 2.2%; branch 1 at q = (1/3, 0, −1/11), ×2, 13 cm⁻¹, 2.0 km/s, 45 ps, 2.2%; branch 4 at q = (1/3, 0, −1/11), ×2, 29 cm⁻¹, 3.6 km/s, 12 ps, 1.9%; branch 1 at q = (0, 1/15, 1/11), ×4, 12 cm⁻¹, 1.5 km/s, 40 ps, 1.9%; branch 3 at q = (1/3, 0, 0), ×2, 24 cm⁻¹, 4.0 km/s, 8.6 ps, 1.7%. The modes nearest Γ also stand for the longer waves that the mesh misses, so their shares, and those of the lowest frequencies, depend on the mesh. The four-phonon rates are sampled at random, so the lifetime and share of a mode that is scattered mostly that way can be far off.", "It would be 79% higher without four-phonon scattering, the same with one isotope of each element, and 1% lower by relaxation times, which treat every collision as resisting the flow. Tunnelling between modes gives 23% of it, or 0.17 W/(m K), which is left out of the shares of the heat above. Our own correction for the longest sound waves, which phono3py's mesh samples poorly, gives 10% of the conductivity. In grains of 100 nm, whose walls scatter every phonon, it is 0.64 W/(m K), or 85% as much. Of the heat in those grains, tunnelling aside, half is carried below 52 cm⁻¹ and nine tenths below 103, and the lowest three branches carry 38%. With the bulk crystal's tunnelling, the conductivity within such a grain is 0.49 W/(m K) along a, 0.92 along b and 0.52 along c. Tunnelling isn't calculated again for the mean values without four-phonon scattering, with one isotope of each element and in grains, but is held at 0.17 W/(m K).", "By the fitted force constants, the lowest optical mode at Γ is 27 cm⁻¹, moving the atoms mostly along b, with 65% of its kinetic energy on Hg, 14% on In (11% on In1), 10% on S and 10% on Cu; and the lowest mode of the waves that double the cell, at the zone-boundary point q = (1, 0, 0), is 19 cm⁻¹, moving the atoms mostly along b, with 80% of its kinetic energy on Hg. Under 40 cm⁻¹ the fit can be off by tens of cm⁻¹, and can hide a weak instability.", "At 600 K its phonons are strongly damped. Heat then also shifts their frequencies, which is left out, and can change the value by a third or more.", "A separate calculation of its harmonic spectrum, by frozen waves, found no imaginary mode at its own wavevectors."]}, "run_times": {"this_property": ["Drawing of randomly displaced supercells: 1 s on 4 vCPUs (Intel Xeon).", "r²SCAN single point, 146 runs: from 13 s (30 atoms, 20 k-points) to 78 s (50 atoms, 48 k-points) on 16 vCPUs, summing to 72 min.", "phono3py and FourPhonon, phonon Boltzmann transport with three-phonon scattering and randomly sampled four-phonon processes, after a fit of force constants to given forces (10 atoms, 990 three-phonon q-points): 7.0 min on 16 vCPUs (AMD EPYC).", "Together these used 21 vCPU-hours."]}}